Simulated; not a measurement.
{"formula": "BaNdCo2O5", "space_group": "P4/mmm", "property": "magnetic ground state among collinear orders", "method": {"name": "r²SCAN+U (U = 2.3 eV on Co)", "program": "our DFT code", "known_error": "On oxides and halides with a U in our tests, it told rightly whether a magnet has a net moment or is an antiferromagnet in 158 of 184, missed measured ordered moments by 0.3 μB on average, and gave an order to 10 of 11 that really have none. Its competing phases and elements may have used one too. Put on one zero, their energies agreed within 0.13 meV per atom in nine of ten, but about one magnetic run in fifty ended in another state."}, "notes": ["The moments are spins alone, and a site's is that within a sphere whose radius is about 0.4 of its atom's shortest bond.", "A label such as O2 counts that element's sites, in the structure's order.", "A real form can lie above another if it is made at high pressure or temperature. DFT can also misrank two forms, as r²SCAN puts rutile above anatase, and hcp Co above bcc.", "Nd is calculated as trivalent, with its 4f electrons held in the core, so their moment and levels are left out. Its PAW file is pslibrary's, regenerated with an added f projector that was set by agreement with VASP.", "With a U, an order of the d orbitals can distort a crystal far more than it really does."], "caution": "Some of these results are doubtful; see the notes after them.", "values": {"magnetic_order_without_4f_moments": "antiferromagnetic", "kind_of_order_is_decided_in_this_method": true, "net_moment_without_4f_moments_μB_per_formula_unit": 0.0, "site_moments_without_4f_moments_μB": {"Co": [2.22, -2.22], "O2": [0.04, -0.04]}, "list_of_orders": [{"order": "the ground state's order (spins opposed in all of the Co–Co pairs at 3.75 Å and 1/5 at 3.93 Å)", "energy_meV_per_magnetic_atom": -34}, {"order": "spins opposed in none of the Co–Co pairs at 3.75 Å and 1/5 at 3.93 Å", "energy_meV_per_magnetic_atom": -25}, {"order": "spins opposed in all of the Co–Co pairs at 3.75 Å and none at 3.93 Å", "energy_meV_per_magnetic_atom": -3.2}, {"order": "parallel spins", "energy_meV_per_magnetic_atom": 0}, {"order": "spins opposed in all of the Co–Co pairs at 3.75 Å and all at 3.93 Å", "energy_meV_per_magnetic_atom": 57}]}, "structure": {"cell": {"a": 3.928, "c": 7.66}, "sites": [["Ba", "1a", 0, 0, 0], ["Nd", "1b", 0, 0, 0.5], ["Co", "2h", 0.5, 0.5, 0.2555], ["O", "1c", 0.5, 0.5, 0], ["O", "4i", 0, 0.5, 0.3037]], "relaxed_in": "r²SCAN+U (U = 2.3 eV on Co)", "starting_structure": "a measured one from the Crystallography Open Database"}, "ground_state": {"method": "r²SCAN+U", "program": "our DFT code", "energy_above_hull_meV_per_atom": 15}, "notes_on_the_results": {"notes": ["By their coarse meshes of k-points, the list's energies can be several meV off.", "The crystal's relaxation began in space group Pmmm with 9 atoms in the primitive cell, and ended within 0.03 Å of the higher symmetry of space group P4/mmm.", "Another structure of this formula, one from the Materials Project in space group Fmmm, lies 15 meV per atom below the crystal.", "Spins are opposed in all of the Co–Co pairs at 3.75 Å and in 1/5 at 3.93 Å. The spins form alternating (001) layers, 3.8 to 3.9 Å apart. The pairs that O bridges at over 140° are Co–O–Co at 3.93 Å (158 to 180°), 1/5 opposed.", "This is the lowest state found from 13 collinear starts. The list's distances and energies, per Co, are from rougher runs with fewer k-points, on the structure relaxed from parallel spins. With the two compared states relaxed and with the full k-points, this state lies 32 meV per Co below parallel spins. The list leaves out further states, from +46 up.", "The electrons with a U may settle in several states, and this is the lowest that a search found in this cell. The orbitals with a U have less symmetry than the starting structure, and the atoms were free to follow. A run that starts from free atoms' orbitals, with high parallel spins, ends instead in another metallic state. That lies 19 meV per atom above the lowest state that a search of the orbitals finds, with both on a starting guess that a learned potential had relaxed and DFT hadn't.", "The crystal comes out as a metal with its U, which suits insulators: a U favours moments, and an order of charges or orbitals that would open a gap can be missed."]}}